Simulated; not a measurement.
{"formula": "C10H8N2O4", "space_group": "P2_1", "property": "Bader charges", "method": {"name": "r²SCAN+rVV10, with Bader's analysis of the density", "program": "our DFT code", "known_error": "In our tests on over 100 crystals, our DFT code's and VASP's mean charges of an element differed by 0.01 e in the median, and by about 0.3 e at most, in perchlorates, where our DFT code's match a calculation with all the electrons."}, "notes": ["Sites are numbered by element in the order of the structure's list, and are given only where an element's atoms differ by 0.05 e or more.", "A Bader charge is not an oxidation state: in a salt it's usually smaller, and in an alloy it also counts how the atoms share the space.", "Our own script averages the atoms' charges, and gives any maximum of the density on a bond between two like atoms of a non-metal or metalloid to those atoms.", "The remaining notes are on the crystal's structure and ground state.", "In a crystal of molecules, the gap in r²SCAN+rVV10 was typically 35 to 45% narrower than by G₀W₀ in our tests."], "structure": {"cell": {"a": 6.591, "b": 6.891, "c": 10.308, "beta": 108.18}, "sites": [["C", "2a", 0.0131, 0, 0.4783], ["C", "2a", 0.0204, 0.9591, 0.3479], ["C", "2a", 0.0783, 0.7476, 0.0997], ["C", "2a", 0.1566, 0.7277, 0.978], ["C", "2a", 0.1944, 0.9854, 0.5911], ["C", "2a", 0.212, 0.9007, 0.3295], ["C", "2a", 0.3678, 0.8367, 0.0156], ["C", "2a", 0.3824, 0.9255, 0.5692], ["C", "2a", 0.3932, 0.9266, 0.1522], ["C", "2a", 0.3953, 0.8813, 0.4407], ["H", "2a", 0.036, 0.7877, 0.8885], ["H", "2a", 0.1223, 0.4751, 0.7385], ["H", "2a", 0.1361, 0.5461, 0.5084], ["H", "2a", 0.1737, 0.5734, 0.9604], ["H", "2a", 0.1904, 0.0204, 0.6927], ["H", "2a", 0.3717, 0.9496, 0.9429], ["H", "2a", 0.4544, 0.3364, 0.5711], ["H", "2a", 0.5056, 0.7431, 0.0259], ["O", "2a", 0.0821, 0.1792, 0.885], ["O", "2a", 0.261, 0.3483, 0.3349], ["O", "2a", 0.4266, 0.4745, 0.2044], ["O", "2a", 0.4673, 0.5353, 0.7832], ["N", "2a", 0.2242, 0.8629, 0.1972], ["N", "2a", 0.4218, 0.4142, 0.3154]], "relaxed_in": "r²SCAN+rVV10", "starting_structure": "a measured one from the Crystallography Open Database"}, "values": {"mean_charges_e": {"C": 0.36, "H": 0.1, "O": -0.86, "N": -0.47}, "charges_of_unlike_sites_e": {"C1": 0.01, "C2": 0.01, "C3": 1.47, "C4": -0.01, "C5": 0.01, "C6": 0.39, "C7": 0.0, "C8": 0.22, "C9": 1.46, "C10": 0.03, "H1": 0.1, "H2": 0.13, "H3": 0.08, "H4": 0.07, "H5": 0.13, "H6": 0.1, "H7": 0.12, "H8": 0.09, "O1": -1.23, "O2": -0.49, "O3": -0.5, "O4": -1.23, "N1": -1.31, "N2": 0.37}, "mean_basin_volumes_Å3": {"C": 9.0, "H": 5.7, "O": 16.9, "N": 9.0}}, "ground_state": {"method": "r²SCAN+rVV10", "program": "our DFT code", "energy_above_hull_meV_per_atom": 338, "magnetic_order": "none"}, "run_times": {"this_property": ["Our DFT code, r²SCAN+rVV10 single point with Bader charges (48 atoms, 90 k-points): 32 s on 16 vCPUs (AMD EPYC)."]}}